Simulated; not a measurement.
{"formula": "SrPd2SnSi", "space_group": "P4/nmm", "property": "phonon-limited electrical resistivity", "method": {"name": "Harmonic phonons and their coupling to the electrons by linear response in r²SCAN, without spin–orbit coupling, and then the Boltzmann equation, whose result our own script scales to the converged plasma energy", "program": "dft", "known_error": "In our tests it gave 0.35 to 1.6 times the measured resistivities of 37 compounds, and typically 0.85 times."}, "notes": ["The mesh of phonons stands for a supercell 13 Å wide. The electrons' smearing of 0.4 eV, with which the phonons were calculated, can hide a weak charge-density wave. For the sums over the Fermi surface, the phonons and their coupling were interpolated onto a much denser mesh.", "The resistivity that is given without an axis is the inverse of the conductivity's mean over directions, the mean free path is a mean too, and the plasma energy a root mean square.", "Spin fluctuations are left out, and if they are strong here they would add to the resistivity.", "In our tests on 20 superconductors, λ in r²SCAN was typically 1.5 times the value inferred from experiment."], "caution": "Some of these results are doubtful; see the notes after them.", "structure": {"origin_choice": 2, "cell": {"a": 4.439, "c": 10.477}, "sites": [["Sr", "2c", 0.25, 0.25, 0.2358], ["Pd", "2a", 0.75, 0.25, 0], ["Pd", "2c", 0.25, 0.25, 0.6624], ["Sn", "2b", 0.75, 0.25, 0.5], ["Si", "2c", 0.25, 0.25, 0.893]], "relaxed_in": "r²SCAN", "starting_structure": "a guess, made by putting other elements into another crystal's structure, and relaxing or resizing it with learned potentials"}, "values": {"resistivity_300K_microohm_cm": 33, "resistivity_by_axis_300K_microohm_cm": {"a": 25, "c": 86}, "resistivity_rise_300K_percent_per_K": 0.35, "resistivity_77K_microohm_cm": 6.9, "resistivity_of_8nm_wire_along_best_of_three_axes_300K_microohm_cm": 40, "current_weighted_mean_free_path_300K_nm": 5.8, "drude_lifetime_300K_fs": 6.5, "electronic_thermal_conductivity_by_wiedemann_franz_300K_W_per_m_K": 22, "plasma_energy_eV": 4.8, "plasma_energy_by_axis_eV": {"a": 5.5, "c": 2.7}, "root_mean_square_fermi_speed_1e6_m_per_s": 0.63, "states_of_both_spins_at_fermi_level_per_eV_per_atom": 0.45, "electron_phonon_coupling_lambda": 0.67, "transport_electron_phonon_coupling": 0.76, "phonon_energy_below_which_half_of_the_transport_coupling_lies_meV": 8.0, "phonon_energy_below_which_half_of_the_resistivity_at_77K_lies_meV": 6.9}, "ground_state": {"method": "r²SCAN", "program": "dft", "energy_above_hull_meV_per_atom": 0, "magnetic_order": "none"}, "notes_on_the_results": {"notes": ["In μΩ cm, the resistivity is 1207 times the transport coupling, λ_tr, over the square of the plasma energy in eV, times 0.98 for how fully 300 K excites the phonons, and times 0.84 for the rest: the current favours the states that scatter least, and the bands change within kT of the Fermi level. The rise with temperature and the value at 77 K are by Ziman's formula, which at 77 K lay 10 to 80% above the full Boltzmann equation in our tests.", "The wire is a square one along a, the best of three directions at right angles, whose walls scatter every electron diffusely. Wires in other directions may differ: in our two tests on cubic metals, they gave up to 7% more in NiAl, and about twice as much in ReO₃.", "The mean free path isn't scaled to the converged plasma energy, and its convergence with the mesh for the Fermi surface wasn't checked. With an eighth of the points on the mesh for the Fermi surface, the resistivity comes out within 1%, and the wire's differs by under 1%. The full mesh's density of states is within 3% of the converged one. The phonons' own mesh wasn't refined. At q = (0, 0, 0.5), q = (0.5, 0, 0.5) and q = (0.5, 0.5, 0.5) in the reciprocal axes of the cell that is given, where a distortion would double the primitive cell, the phonons are merely interpolated, so an instability there could be missed."]}, "run_times": {"this_property": ["r²SCAN single point, 2 runs (10 atoms): 10 s (75 k-points) and 19 s (432 k-points) on 4 vCPUs (Intel Xeon).", "r²SCAN relaxation (10 atoms, 196 k-points, 2 steps): 10 s on 16 vCPUs (Intel Xeon).", "r²SCAN DFPT electron–phonon coupling with its ground state, Boltzmann resistivity and Eliashberg equations (10 atoms, 216 k-points, 8-point q-mesh, 4,096-point fine k- and q-mesh): 29 min on 60 vCPUs (Intel Xeon).", "Together these used 29 vCPU-hours."]}}